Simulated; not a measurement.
{"formula": "MnGe(SO4)3", "space_group": "R3c", "property": "refractive index and optical absorption", "method": {"name": "r²SCAN+U by independent particles, moved to HSE06's gap, without excitons, local fields, phonons or spin–orbit coupling", "program": "dft", "known_error": "We have no test on magnets, and in our tests on 54 other crystals with direct gaps over 1.2 eV, it missed the refractive index measured below the gap by 3% on average."}, "notes": ["In a magnet one shift for all transitions is crude, and those within an ion's own shell, which colour many such crystals, are missing.", "The onsets share the error of HSE06's gap. In our tests on eight chalcogenides of divalent manganese, HSE06 missed the measured gap by 0.3 eV on average, and was about 1 eV too narrow in the one oxide.", "The remaining notes are on the crystal's structure and ground state.", "In our tests on oxides of divalent Mn or Ni, the gap in r²SCAN with a U was mostly too narrow, by up to 1.8 eV.", "r²SCAN+U can choose the wrong magnetic order, or give one to a crystal that really has none."], "values": {"refractive_index_at_long_wavelengths": 1.63, "electronic_permittivity": 2.67, "refractive_index_at_589_nm": 1.65, "birefringence_at_long_wavelengths": 0.002, "birefringence_at_589_nm": 0.002, "abbe_number": 60, "onset_of_direct_absorption_at_1_per_μm_eV": 5.37, "onset_above_band_gap_eV": 1.69, "onset_of_direct_absorption_at_10_per_μm_eV": 6.82, "direct_absorption_at_589_nm_per_μm": 0, "efficiency_of_an_ideal_solar_cell_0.5_μm_thick_by_direct_absorption_percent": 0.1}, "structure": {"cell": {"a": 8.067, "c": 23.255}, "sites": [["Mn", "6a", 0, 0, 0.0098], ["Ge", "6a", 0, 0, 0.2081], ["S", "18b", 0.0663, 0.3634, 0.2811], ["O", "18b", 0.0547, 0.2596, 0.9682], ["O", "18b", 0.0674, 0.2236, 0.5722], ["O", "18b", 0.1068, 0.2137, 0.2575], ["O", "18b", 0.2281, 0.1023, 0.6646]], "relaxed_in": "r²SCAN+U (U = 1.7 eV on Mn)", "starting_structure": "a guess, made by putting other elements into another crystal's structure, and relaxing or resizing it with learned potentials"}, "ground_state": {"method": "r²SCAN+U", "program": "dft", "energy_above_hull_meV_per_atom": 0, "magnetic_order": "antiferromagnetic"}, "notes_on_the_results": {"notes": ["Every transition is moved up by 1.08 eV, which makes the least direct gap 3.70 eV, as in HSE06. That is also its band gap, to within 0.02 eV.", "The transition across r²SCAN+U's least direct gap, at Γ, is weak: its Kane energy 2|p|²/m is 0.10 eV, as a mean over polarisations (0.15 across c and 0.00 along c). That is summed over the 2 transitions within about 0.03 eV of the lowest. The first transition at that point whose mean Kane energy is 1 eV or more lies 2.97 eV higher.", "Direct absorption that is under 1 per μm, but can still matter in a thick piece, begins at the least direct gap of 3.70 eV.", "Some polarisation reaches 1 per μm at 5.36 eV, and at 5.44 eV all of them do, a spread of 0.09 eV. By axis, it is first reached at 5.44 eV across c and 5.36 eV along c."]}, "run_times": {"this_property": ["HSE06 single point with band energies (34 atoms, 16 k-points, bands at 2 k-points, spin-polarised): 91 s on 16 vCPUs (AMD EPYC).", "r²SCAN+U single point with independent-particle optics, 2 runs (34 atoms, 108 k-points, spin-polarised): 55 s (1 k-point for the optics, 62 empty bands) and 42 min (106 empty bands, k·p interpolation between the k-points) on 16 vCPUs (AMD EPYC).", "Together these used 12 vCPU-hours."]}}